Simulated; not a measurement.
{"formula": "RbLiUBr5", "space_group": "C2/c", "property": "electric field gradients and quadrupole couplings", "method": {"name": "r²SCAN+U (U = 1 eV on uranium)", "program": "dft", "known_error": "In our tests on 74 crystals, none a known magnet or with a U, 83 quadrupole couplings lay typically 10% from the measured ones, but small ones can be far off, and in four salts with nearly degenerate d orbitals Fe's Mössbauer splittings were mostly 1.6 to 3 times too large."}, "notes": ["The gradients are for atoms at rest. Vzz is the tensor's principal value of largest size. A coupling is the size of eQVzz/h, for the isotope's tabulated quadrupole moment Q (Stone, IAEA, INDC(NDS)-0833, 2021). A site's number counts its element's sites in the structure's order.", "Spin–orbit coupling is left out, which can move the gradients at and beside U. In our tests it moved some heavy elements' by next to nothing, and Bi's in Bi₂Se₃ by over half.", "The gradients are those of the magnetic state, whose order, uneven filling of the orbitals or slight distortion can give a site a gradient or an asymmetry that the structure's symmetry forbids. Where it makes a site's atoms differ, the largest is given. An NQR line leaves out the hyperfine field of that order, which would split it.", "The remaining notes are on the crystal's structure and ground state.", "The ground state's moments on uranium are the spins alone, without the orbital moments that spin–orbit coupling brings. The real moments on uranium, and their order, may be quite different, or they may vanish.", "In our tests on UO₂, CeO₂ and CeF₃, the gap in r²SCAN+U was about 1 to 3 eV too narrow (against the measured gaps in Chen and Kaltsoyannis, J. Phys. Chem. C 126, 11426, 2022; Lukens et al., Chemical Science, 2023; and Itoh et al., Journal of Luminescence, 2009).", "With spin–orbit coupling a gap in r²SCAN+U is usually too narrow, so it needn't be nearer the real one than the gap without.", "r²SCAN+U can choose the wrong magnetic order, or give one to a crystal that really has none."], "caution": "The crystal's structure or ground state is in some doubt; see the notes after the results.", "values": {"sites": {"Rb": {"Vzz_1e21_V_per_m2": 4.17, "asymmetry": 0.23, "isotope": "87Rb", "quadrupole_coupling_size_MHz": 13.5, "highest_NQR_line_MHz": 6.8}, "Li": {"Vzz_1e21_V_per_m2": 0.023, "asymmetry": 0.76, "isotope": "7Li", "quadrupole_coupling_size_MHz": 0.022, "highest_NQR_line_MHz": 0.012}, "U": {"Vzz_1e21_V_per_m2": null}, "Br1": {"Vzz_1e21_V_per_m2": 10.3, "asymmetry": 0.72, "Vzz_axis": "along c", "isotope": "79Br", "quadrupole_coupling_size_MHz": 76.8, "highest_NQR_line_MHz": 41.5}, "Br2": {"Vzz_1e21_V_per_m2": 7.71, "asymmetry": 0.25, "Vzz_axis": "at 39° to its shortest bond (to Li)", "isotope": "79Br", "quadrupole_coupling_size_MHz": 57.6, "highest_NQR_line_MHz": 29.1}, "Br3": {"Vzz_1e21_V_per_m2": 8.72, "asymmetry": 0.21, "Vzz_axis": "at 30° to its shortest bond (to Li)", "isotope": "79Br", "quadrupole_coupling_size_MHz": 65.1, "highest_NQR_line_MHz": 32.8}}}, "structure": {"cell": {"a": 9.456, "b": 12.898, "c": 10.715, "beta": 112.47}, "sites": [["Rb", "4e", 0, 0.3568, 0.25], ["Li", "4e", 0, 0.69, 0.25], ["U", "4a", 0, 0, 0], ["Br", "4e", 0, 0.0914, 0.25], ["Br", "8f", 0.1178, 0.2016, 0.6181], ["Br", "8f", 0.1863, 0.4289, 0.9339]], "relaxed_in": "r²SCAN+U (U = 1 eV on uranium)", "starting_structure": "a calculated one from the Alexandria database"}, "ground_state": {"method": "r²SCAN+U", "program": "dft", "energy_above_hull_meV_per_atom": 41, "magnetic_order": "ferromagnetic", "kind_of_order_is_decided_in_this_method": false}, "notes_on_the_results": {"notes": ["In 10²¹ V/m², Vzz comes out as +9.18 (asymmetry 0.24) at U. That isn't given as a value, since the f shell may be partly filled, and this calculation can't be relied on for which of its orbitals are filled.", "By Löwdin's projections, Br1's p orbital along the axis of Vzz holds 1.71 electrons, and the two across it 1.85 each on average; Br2's p orbital along the axis of Vzz holds 1.79 electrons, and the two across it 1.89 each on average; Br3's p orbital along the axis of Vzz holds 1.78 electrons, and the two across it 1.89 each on average. These counts move charge from anions to cations, so they compare only between sites with like neighbours, and to about 0.03 electron. In our tests an imbalance of under 0.2 electron followed the gradient poorly.", "The remaining notes are on the crystal's structure and ground state.", "The magnetic order is undecided, since the lowest states are too close to rank with confidence.", "The electrons with a U may settle in several states, and this is the lowest that a search found in this cell."]}, "run_times": {"this_property": ["r²SCAN+U single point with electric field gradients (16 atoms, 96 k-points, spin-polarised): 98 s on 16 vCPUs (Intel Xeon).", "r²SCAN+U single point (16 atoms, 96 k-points, spin-polarised): 99 s on 16 vCPUs (Intel Xeon).", "Together these used 53 vCPU-minutes."]}}